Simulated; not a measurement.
{"series": "Ions by the loss of O from MoOSₙ, in the gas", "what_changes": "the number of S ligands, n", "about": "These values are gathered from the members' own records, and the series may have further members that aren't given here. A pair of members is compared in the methods that have both. The methods disagree on it if two put it in opposite orders, each by more than any stated margin, and it's otherwise too close to tell if one is within that margin. Signs are counted likewise. A percentage is null where the mean size is within the margin. Agreement between methods doesn't show that they're right.", "quantities": [{"quantity": "the threshold at 0 K of dissociative attachment, with the electron on what is lost, in eV", "methods_and_checks": ["A threshold is the least energy that an electron has to bring for the parts at rest, with no barrier or resonance calculated, and a negative one means that the step gives out energy. Single points in PySCF, in a triple-zeta basis with diffuse functions (quadruple zeta for CCSD(T)), on ωB97X-D3(BJ) structures, with a shared spin–orbit shift and, unless the value is vertical, zero-point energy. A member may never have been made. Each ion has the lowest form that any start reached. Other isomers weren't searched for, and may lie lower. Thresholds of attachment aren't checked against measurements."], "members": [{"member": "e⁻ + MoO → Mo + O⁻", "ωB97M-V": 3.7, "PBE0-D3(BJ)": 3.68, "r²SCAN-D4": 3.85, "B2GP-PLYP-D3(BJ)": 4.08, "CCSD(T)": 3.94}, {"member": "e⁻ + MoOS → MoS + O⁻", "note": "CCSD(T) is unsure, since its triples move it by 0.66 eV for this value.", "ωB97M-V": 4.7, "PBE0-D3(BJ)": 4.68, "r²SCAN-D4": 4.94, "B2GP-PLYP-D3(BJ)": 5.32, "CCSD(T)": 5.02}, {"member": "e⁻ + MoOS2 → MoS2 + O⁻", "note": "ωB97M-V is 0.41 eV from CCSD(T) for this value, so the main value is unsure. In the reference determinant of B2GP-PLYP-D3(BJ), MoS2 is a mixture of spins (⟨S²⟩ is 2.17, against 2.00 for a pure triplet), which makes B2GP-PLYP-D3(BJ) less sure.", "ωB97M-V": 4.18, "PBE0-D3(BJ)": 4.27, "r²SCAN-D4": 4.54, "B2GP-PLYP-D3(BJ)": 4.89, "CCSD(T)": 4.59}], "agreement": {"margin": 0.05, "all methods": {"on_each_member's_sign": {"agree": 3, "disagree": 0}, "on_each_pair's_order": {"agree": 3, "disagree": 0}}, "PBE0-D3(BJ) against ωB97M-V": {"on_each_member's_sign": {"agree": 3, "disagree": 0}, "on_each_pair's_order": {"agree": 3, "disagree": 0}, "mean_difference": 0.0167, "mean_absolute_difference_as_percent_of_the_mean_size": 1.0, "mean_absolute_difference_in_changes_between_members_as_percent_of_their_mean_size": 11.0}, "r²SCAN-D4 against ωB97M-V": {"on_each_member's_sign": {"agree": 3, "disagree": 0}, "on_each_pair's_order": {"agree": 3, "disagree": 0}, "mean_difference": 0.25, "mean_absolute_difference_as_percent_of_the_mean_size": 6.0, "mean_absolute_difference_in_changes_between_members_as_percent_of_their_mean_size": 21.0}, "B2GP-PLYP-D3(BJ) against ωB97M-V": {"on_each_member's_sign": {"agree": 3, "disagree": 0}, "on_each_pair's_order": {"agree": 3, "disagree": 0}, "mean_difference": 0.57, "mean_absolute_difference_as_percent_of_the_mean_size": 13.6, "mean_absolute_difference_in_changes_between_members_as_percent_of_their_mean_size": 33.0}, "CCSD(T) against ωB97M-V": {"on_each_member's_sign": {"agree": 3, "disagree": 0}, "on_each_pair's_order": {"agree": 3, "disagree": 0}, "mean_difference": 0.323, "mean_absolute_difference_as_percent_of_the_mean_size": 7.7, "mean_absolute_difference_in_changes_between_members_as_percent_of_their_mean_size": 17.0}}}, {"quantity": "the threshold at 0 K of dissociative ionisation, in eV", "methods_and_checks": ["A threshold is the least energy that an electron has to bring for the parts at rest, with no barrier or resonance calculated, and a negative one means that the step gives out energy. Single points in PySCF, in a triple-zeta basis with diffuse functions (quadruple zeta for CCSD(T)), on ωB97X-D3(BJ) structures, with a shared spin–orbit shift and, unless the value is vertical, zero-point energy. A member may never have been made. Each ion has the lowest form that any start reached. Other isomers weren't searched for, and may lie lower. The check that follows covers only the members that are marked as within it. On 16 measured thresholds of dissociative ionisation (of halomethanes, three hydrides and three carbonyls), ωB97M-V is off by a mean of 0.25 eV (2.1%), which passes the limit of 3% that was set beforehand, as do its trends."], "members": [{"member": "e⁻ + MoO → Mo⁺ + O + 2 e⁻", "note": "CCSD(T) is unsure, since its triples move it by 0.78 eV for this value.", "ωB97M-V": 12.08, "PBE0-D3(BJ)": 12.24, "r²SCAN-D4": 12.81, "B2GP-PLYP-D3(BJ)": 12.43, "CCSD(T)": 12.42}, {"member": "e⁻ + MoOS → MoS⁺ + O + 2 e⁻", "note": "CCSD(T) is unsure, since its triples move it by 0.78 eV for this value. In the reference determinant of CCSD(T), MoS⁺ is a mixture of spins (⟨S²⟩ is 4.11, against 3.75 for a pure quartet), which makes CCSD(T) and B2GP-PLYP-D3(BJ) less sure.", "ωB97M-V": 13.51, "PBE0-D3(BJ)": 13.49, "r²SCAN-D4": 13.89, "B2GP-PLYP-D3(BJ)": 14.01, "CCSD(T)": 13.68}, {"member": "e⁻ + MoOS2 → MoS2⁺ + O + 2 e⁻", "note": "CCSD(T) is unsure, since its triples move it by 0.64 eV for this value. In the reference determinant of CCSD(T), MoS2⁺ is a mixture of spins (⟨S²⟩ is 1.03, against 0.75 for a pure doublet), which makes CCSD(T) and B2GP-PLYP-D3(BJ) less sure.", "ωB97M-V": 13.76, "PBE0-D3(BJ)": 13.79, "r²SCAN-D4": 14.15, "B2GP-PLYP-D3(BJ)": 14.64, "CCSD(T)": 13.96}], "agreement": {"margin": 0.05, "all methods": {"on_each_member's_sign": {"agree": 3, "disagree": 0}, "on_each_pair's_order": {"agree": 3, "disagree": 0}}, "PBE0-D3(BJ) against ωB97M-V": {"on_each_member's_sign": {"agree": 3, "disagree": 0}, "on_each_pair's_order": {"agree": 3, "disagree": 0}, "mean_difference": 0.0567, "mean_absolute_difference_as_percent_of_the_mean_size": 0.5, "mean_absolute_difference_in_changes_between_members_as_percent_of_their_mean_size": 10.7}, "r²SCAN-D4 against ωB97M-V": {"on_each_member's_sign": {"agree": 3, "disagree": 0}, "on_each_pair's_order": {"agree": 3, "disagree": 0}, "mean_difference": 0.5, "mean_absolute_difference_as_percent_of_the_mean_size": 3.8, "mean_absolute_difference_in_changes_between_members_as_percent_of_their_mean_size": 20.8}, "B2GP-PLYP-D3(BJ) against ωB97M-V": {"on_each_member's_sign": {"agree": 3, "disagree": 0}, "on_each_pair's_order": {"agree": 3, "disagree": 0}, "mean_difference": 0.577, "mean_absolute_difference_as_percent_of_the_mean_size": 4.4, "mean_absolute_difference_in_changes_between_members_as_percent_of_their_mean_size": 31.5}, "CCSD(T) against ωB97M-V": {"on_each_member's_sign": {"agree": 3, "disagree": 0}, "on_each_pair's_order": {"agree": 3, "disagree": 0}, "mean_difference": 0.237, "mean_absolute_difference_as_percent_of_the_mean_size": 1.8, "mean_absolute_difference_in_changes_between_members_as_percent_of_their_mean_size": 10.1}}}, {"quantity": "the threshold at 0 K of dissociative attachment, with the electron on what remains, in eV", "methods_and_checks": ["A threshold is the least energy that an electron has to bring for the parts at rest, with no barrier or resonance calculated, and a negative one means that the step gives out energy. Single points in PySCF, in a triple-zeta basis with diffuse functions (quadruple zeta for CCSD(T)), on ωB97X-D3(BJ) structures, with a shared spin–orbit shift and, unless the value is vertical, zero-point energy. A member may never have been made. Each ion has the lowest form that any start reached. Other isomers weren't searched for, and may lie lower. Thresholds of attachment aren't checked against measurements."], "members": [{"member": "e⁻ + MoO → Mo⁻ + O", "ωB97M-V": 4.55, "PBE0-D3(BJ)": 4.7, "r²SCAN-D4": 5.01, "B2GP-PLYP-D3(BJ)": 4.89, "CCSD(T)": 4.63}, {"member": "e⁻ + MoOS → MoS⁻ + O", "note": "CCSD(T) is unsure, since its triples move it by 0.88 eV for this value.", "ωB97M-V": 4.61, "PBE0-D3(BJ)": 4.5, "r²SCAN-D4": 4.84, "B2GP-PLYP-D3(BJ)": 5.17, "CCSD(T)": 4.9}, {"member": "e⁻ + MoOS2 → MoS2⁻ + O", "note": "ωB97M-V is 0.45 eV from CCSD(T) for this value, so the main value is unsure. CCSD(T) is unsure, since its triples move it by 0.98 eV for this value.", "ωB97M-V": 2.97, "PBE0-D3(BJ)": 3.02, "r²SCAN-D4": 3.49, "B2GP-PLYP-D3(BJ)": 3.88, "CCSD(T)": 3.42}], "agreement": {"margin": 0.05, "all methods": {"on_each_member's_sign": {"agree": 3, "disagree": 0}, "on_each_pair's_order": {"agree": 2, "disagree": 1}}, "PBE0-D3(BJ) against ωB97M-V": {"on_each_member's_sign": {"agree": 3, "disagree": 0}, "on_each_pair's_order": {"agree": 2, "disagree": 1}, "mean_difference": 0.03, "mean_absolute_difference_as_percent_of_the_mean_size": 2.6, "mean_absolute_difference_in_changes_between_members_as_percent_of_their_mean_size": 15.9}, "r²SCAN-D4 against ωB97M-V": {"on_each_member's_sign": {"agree": 3, "disagree": 0}, "on_each_pair's_order": {"agree": 2, "disagree": 1}, "mean_difference": 0.403, "mean_absolute_difference_as_percent_of_the_mean_size": 10.0, "mean_absolute_difference_in_changes_between_members_as_percent_of_their_mean_size": 17.7}, "B2GP-PLYP-D3(BJ) against ωB97M-V": {"on_each_member's_sign": {"agree": 3, "disagree": 0}, "on_each_pair's_order": {"agree": 3, "disagree": 0}, "mean_difference": 0.603, "mean_absolute_difference_as_percent_of_the_mean_size": 14.9, "mean_absolute_difference_in_changes_between_members_as_percent_of_their_mean_size": 34.8}, "CCSD(T) against ωB97M-V": {"on_each_member's_sign": {"agree": 3, "disagree": 0}, "on_each_pair's_order": {"agree": 3, "disagree": 0}, "mean_difference": 0.273, "mean_absolute_difference_as_percent_of_the_mean_size": 6.8, "mean_absolute_difference_in_changes_between_members_as_percent_of_their_mean_size": 22.6}}}]}